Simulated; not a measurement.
{"formula": "Sm2SiO4Te", "space_group": "Pbcm", "property": "Bader charges", "method": {"name": "r²SCAN, with Bader's analysis of the density", "program": "our DFT code", "known_error": "In our tests on ten compounds of lanthanides with 4f in the core, our DFT code's charge on the lanthanide was 0.03 to 0.08 e higher than VASP's, and no other element's differed by more."}, "notes": ["A Bader charge is not an oxidation state: in a salt it's usually smaller, and in an alloy it also counts how the atoms share the space.", "Our own script averages the atoms' charges, and gives any maximum of the density on a bond between two like atoms of a non-metal or metalloid to those atoms.", "The values leave out spin–orbit coupling.", "The remaining notes are on the crystal's structure and ground state.", "Sm is calculated as trivalent, with its 4f electrons held in the core, so their moment and levels are left out. Its PAW file is pslibrary's, regenerated with an added f projector that was set by agreement with VASP.", "Sm's empty 4f level may really lie below the conduction band, and narrow the gap.", "The gap in r²SCAN is usually too narrow, unless a real 4f level lies inside it.", "The ground state's values with spin–orbit coupling are our DFT code's without it, plus the changes that VASP finds in r²SCAN, since our DFT code can't add it with our PAW files that hold 4f electrons in the core."], "structure": {"cell": {"a": 6.239, "b": 7.13, "c": 11.138}, "sites": [["Sm", "4c", 0.1113, 0.25, 0], ["Sm", "4d", 0.388, 0.537, 0.25], ["Si", "4c", 0.6125, 0.25, 0], ["O", "8e", 0.2308, 0.5754, 0.0352], ["O", "8e", 0.4492, 0.2324, 0.6159], ["Te", "4d", 0.0963, 0.9173, 0.25]], "relaxed_in": "r²SCAN", "starting_structure": "a measured one from the Crystallography Open Database"}, "values": {"mean_charges_e": {"Sm": 2.13, "Si": 3.29, "O": -1.6, "Te": -1.16}, "mean_basin_volumes_Å3": {"Sm": 15.9, "Si": 2.8, "O": 13.4, "Te": 35.6}}, "ground_state": {"method": "r²SCAN", "program": "our DFT code", "energy_above_hull_meV_per_atom": 0, "magnetic_order_without_4f_moments": "none"}, "run_times": {"this_property": ["Our DFT code, r²SCAN single point with Bader charges (32 atoms, 72 k-points): 28 s on 16 vCPUs (AMD EPYC)."]}}